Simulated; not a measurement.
{"series": "AlN with 4 Y on cation sites, in a cell of 48 formula units, stress-free", "what_changes": "the dopants' arrangement", "about": "These values are gathered from the members' own records, and the series may have further members that aren't given here. A pair of members is compared in the methods that have both. The methods disagree on it if two put it in opposite orders, each by more than any stated margin, and it's otherwise too close to tell if one is within that margin. Signs are counted likewise. A percentage is null where the mean size is within the margin. Agreement between methods doesn't show that they're right.", "quantities": [{"quantity": "the rock salt phase's energy over the wurtzite phase's, in meV per formula unit", "methods_and_checks": ["DFT, from structures that the learned potential PET-MAD proposed. Each semilocal functional has its own relaxations, and any other method is a single point on those of r²SCAN+rVV10. Rock salt's cations are always quasi-random. The nearest checks against measurements follow, for r²SCAN+rVV10. The dopant's share past which rock salt is lower than wurtzite, against where it first appears in films: 33% off on 4 values (mark 25%). This missed our marks. It's 49% against 35 to 40% in AlScN, 37% against 58% in ZnMgO, and 19% against 30% in AlCrN."], "members": [{"member": "in quasi-random arrangement 1", "r²SCAN+rVV10": 336.8, "r²SCAN": 378.3, "PBEsol": 236.9, "LDA": 227.2, "HSE06": 328.3}, {"member": "in quasi-random arrangement 2", "r²SCAN+rVV10": 329.2, "r²SCAN": 370.8, "PBEsol": 230.8, "LDA": 220.8, "HSE06": 320.8}, {"member": "in quasi-random arrangement 3", "r²SCAN+rVV10": 335.4, "r²SCAN": 376.9, "PBEsol": 235.9, "LDA": 226.3, "HSE06": 326.5}, {"member": "in quasi-random arrangement 4", "r²SCAN+rVV10": 335.2, "r²SCAN": 376.7, "PBEsol": 236.0, "LDA": 226.4, "HSE06": 326.8}, {"member": "filling adjacent basal planes in turn", "r²SCAN+rVV10": 309.1, "r²SCAN": 350.8, "PBEsol": 213.2, "LDA": 202.9, "HSE06": 300.1}, {"member": "confined to every second basal plane", "r²SCAN+rVV10": 342.9, "r²SCAN": 384.5, "PBEsol": 242.3, "LDA": 232.9, "HSE06": 334.1}, {"member": "filling whole columns along c", "r²SCAN+rVV10": 367.6, "r²SCAN": 409.0, "PBEsol": 263.8, "LDA": 255.2, "HSE06": 358.1}], "agreement": {"margin": 2.0, "all methods": {"on_each_member's_sign": {"agree": 7, "disagree": 0}, "on_each_pair's_order": {"agree": 18, "disagree": 0, "too_close_to_tell": 3}}, "r²SCAN against r²SCAN+rVV10": {"on_each_member's_sign": {"agree": 7, "disagree": 0}, "on_each_pair's_order": {"agree": 18, "disagree": 0, "too_close_to_tell": 3}, "mean_difference": 41.5, "mean_absolute_difference_as_percent_of_the_mean_size": 12.3, "mean_absolute_difference_in_changes_between_members_as_percent_of_their_mean_size": 0.6}, "PBEsol against r²SCAN+rVV10": {"on_each_member's_sign": {"agree": 7, "disagree": 0}, "on_each_pair's_order": {"agree": 18, "disagree": 0, "too_close_to_tell": 3}, "mean_difference": -99.6, "mean_absolute_difference_as_percent_of_the_mean_size": 29.6, "mean_absolute_difference_in_changes_between_members_as_percent_of_their_mean_size": 14.1}, "LDA against r²SCAN+rVV10": {"on_each_member's_sign": {"agree": 7, "disagree": 0}, "on_each_pair's_order": {"agree": 18, "disagree": 0, "too_close_to_tell": 3}, "mean_difference": -109.0, "mean_absolute_difference_as_percent_of_the_mean_size": 32.4, "mean_absolute_difference_in_changes_between_members_as_percent_of_their_mean_size": 11.1}, "HSE06 against r²SCAN+rVV10": {"on_each_member's_sign": {"agree": 7, "disagree": 0}, "on_each_pair's_order": {"agree": 18, "disagree": 0, "too_close_to_tell": 3}, "mean_difference": -8.79, "mean_absolute_difference_as_percent_of_the_mean_size": 2.6, "mean_absolute_difference_in_changes_between_members_as_percent_of_their_mean_size": 2.4}}}, {"quantity": "the wurtzite phase's gap, in eV", "methods_and_checks": ["DFT, from structures that the learned potential PET-MAD proposed. Each semilocal functional has its own relaxations, and any other method is a single point on those of r²SCAN+rVV10. The gap counts a defect's level. The nearest checks against measurements follow. The HSE06 gap, against AlScN, AlBN, AlYN and ZnMgO films: 12% off on 13 values (mark 10%); the changes are 39% off; 7 of 8 go the right way. This missed our marks."], "members": [{"member": "in quasi-random arrangement 1", "r²SCAN+rVV10": 4.18, "r²SCAN": 4.2, "PBEsol": 3.49, "LDA": 3.72, "HSE06": 4.96}, {"member": "in quasi-random arrangement 2", "r²SCAN+rVV10": 4.27, "r²SCAN": 4.29, "PBEsol": 3.59, "LDA": 3.82, "HSE06": 5.05}, {"member": "in quasi-random arrangement 3", "r²SCAN+rVV10": 4.29, "r²SCAN": 4.31, "PBEsol": 3.61, "LDA": 3.85, "HSE06": 5.07}, {"member": "in quasi-random arrangement 4", "r²SCAN+rVV10": 4.33, "r²SCAN": 4.35, "PBEsol": 3.65, "LDA": 3.88, "HSE06": 5.11}, {"member": "filling adjacent basal planes in turn", "r²SCAN+rVV10": 3.79, "r²SCAN": 3.82, "PBEsol": 3.23, "LDA": 3.35, "HSE06": 4.56}, {"member": "confined to every second basal plane", "r²SCAN+rVV10": 4.17, "r²SCAN": 4.19, "PBEsol": 3.51, "LDA": 3.72, "HSE06": 4.96}, {"member": "filling whole columns along c", "r²SCAN+rVV10": 4.48, "r²SCAN": 4.5, "PBEsol": 3.79, "LDA": 4.0, "HSE06": 5.23}], "agreement": {"margin": 0.03, "all methods": {"on_each_member's_sign": {"agree": 7, "disagree": 0}, "on_each_pair's_order": {"agree": 18, "disagree": 0, "too_close_to_tell": 3}}, "r²SCAN against r²SCAN+rVV10": {"on_each_member's_sign": {"agree": 7, "disagree": 0}, "on_each_pair's_order": {"agree": 19, "disagree": 0, "too_close_to_tell": 2}, "mean_difference": 0.0214, "mean_absolute_difference_as_percent_of_the_mean_size": 0.5, "mean_absolute_difference_in_changes_between_members_as_percent_of_their_mean_size": 1.2}, "PBEsol against r²SCAN+rVV10": {"on_each_member's_sign": {"agree": 7, "disagree": 0}, "on_each_pair's_order": {"agree": 19, "disagree": 0, "too_close_to_tell": 2}, "mean_difference": -0.663, "mean_absolute_difference_as_percent_of_the_mean_size": 15.7, "mean_absolute_difference_in_changes_between_members_as_percent_of_their_mean_size": 18.0}, "LDA against r²SCAN+rVV10": {"on_each_member's_sign": {"agree": 7, "disagree": 0}, "on_each_pair's_order": {"agree": 18, "disagree": 0, "too_close_to_tell": 3}, "mean_difference": -0.453, "mean_absolute_difference_as_percent_of_the_mean_size": 10.7, "mean_absolute_difference_in_changes_between_members_as_percent_of_their_mean_size": 6.4}, "HSE06 against r²SCAN+rVV10": {"on_each_member's_sign": {"agree": 7, "disagree": 0}, "on_each_pair's_order": {"agree": 19, "disagree": 0, "too_close_to_tell": 2}, "mean_difference": 0.776, "mean_absolute_difference_as_percent_of_the_mean_size": 18.4, "mean_absolute_difference_in_changes_between_members_as_percent_of_their_mean_size": 5.6}}}, {"quantity": "the barrier to uniform reversal by the layered hexagonal structure, in meV per formula unit", "methods_and_checks": ["DFT, from structures that the learned potential PET-MAD proposed. Each semilocal functional has its own relaxations, and any other method is a single point on those of r²SCAN+rVV10. A barrier is its top over the starting state, so it leaves out the larger climb from any lower structure on the way. Barriers have no measured values. The nearest checks against measurements follow, for r²SCAN+rVV10. The steepest slope of a uniform reversal's energy against its polarisation, in stress-free cells, against alloy films' coercive fields: 4.0 times as large on 9 values (mark 50%). This missed our marks. In clamped AlScN it's 6 times. Films switch by nuclei and moving walls. That slope's relative changes, against those of coercive fields: the changes are 39% off; 12 of 14 go the right way. This met our marks."], "members": [{"member": "in quasi-random arrangement 1", "r²SCAN+rVV10": 217.4, "r²SCAN": 226.4, "PBEsol": 178.6, "LDA": 178.2, "HSE06": 212.7}, {"member": "in quasi-random arrangement 2", "r²SCAN+rVV10": 217.4, "r²SCAN": 226.5, "PBEsol": 179.1, "LDA": 178.6, "HSE06": 212.8}, {"member": "in quasi-random arrangement 3", "r²SCAN+rVV10": 219.9, "r²SCAN": 229.0, "PBEsol": 181.1, "LDA": 180.6, "HSE06": 215.1}, {"member": "in quasi-random arrangement 4", "r²SCAN+rVV10": 218.7, "r²SCAN": 228.2, "PBEsol": 181.2, "LDA": 180.7, "HSE06": 214.1}, {"member": "filling adjacent basal planes in turn", "r²SCAN+rVV10": 225.3, "r²SCAN": 234.1, "PBEsol": 186.7, "LDA": 186.9, "HSE06": 219.5}, {"member": "confined to every second basal plane", "r²SCAN+rVV10": 254.0, "r²SCAN": 263.2, "PBEsol": 210.0, "LDA": 210.7, "HSE06": 247.4}, {"member": "filling whole columns along c", "r²SCAN+rVV10": 287.1, "r²SCAN": 295.9, "PBEsol": 240.0, "LDA": 242.9, "HSE06": 279.1}], "agreement": {"margin": 2.0, "all methods": {"on_each_member's_sign": {"agree": 7, "disagree": 0}, "on_each_pair's_order": {"agree": 16, "disagree": 0, "too_close_to_tell": 5}}, "r²SCAN against r²SCAN+rVV10": {"on_each_member's_sign": {"agree": 7, "disagree": 0}, "on_each_pair's_order": {"agree": 17, "disagree": 0, "too_close_to_tell": 4}, "mean_difference": 9.07, "mean_absolute_difference_as_percent_of_the_mean_size": 3.9, "mean_absolute_difference_in_changes_between_members_as_percent_of_their_mean_size": 1.0}, "PBEsol against r²SCAN+rVV10": {"on_each_member's_sign": {"agree": 7, "disagree": 0}, "on_each_pair's_order": {"agree": 16, "disagree": 0, "too_close_to_tell": 5}, "mean_difference": -40.4, "mean_absolute_difference_as_percent_of_the_mean_size": 17.3, "mean_absolute_difference_in_changes_between_members_as_percent_of_their_mean_size": 14.0}, "LDA against r²SCAN+rVV10": {"on_each_member's_sign": {"agree": 7, "disagree": 0}, "on_each_pair's_order": {"agree": 16, "disagree": 0, "too_close_to_tell": 5}, "mean_difference": -40.2, "mean_absolute_difference_as_percent_of_the_mean_size": 17.1, "mean_absolute_difference_in_changes_between_members_as_percent_of_their_mean_size": 10.0}, "HSE06 against r²SCAN+rVV10": {"on_each_member's_sign": {"agree": 7, "disagree": 0}, "on_each_pair's_order": {"agree": 17, "disagree": 0, "too_close_to_tell": 4}, "mean_difference": -5.59, "mean_absolute_difference_as_percent_of_the_mean_size": 2.4, "mean_absolute_difference_in_changes_between_members_as_percent_of_their_mean_size": 5.3}}}, {"quantity": "the barrier on the lowest free path found, in meV per formula unit", "methods_and_checks": ["DFT, from structures that the learned potential PET-MAD proposed. Each semilocal functional has its own relaxations, and any other method is a single point on those of r²SCAN+rVV10. A barrier is its top over the starting state, so it leaves out the larger climb from any lower structure on the way. On a free path the rows of atoms needn't reverse in step, so its barrier depends on the cell's size. The main method is r²SCAN+rVV10. The other methods have only the saddle that is highest in the main one. Barriers have no measured values. The nearest checks against measurements follow, for r²SCAN+rVV10. The steepest slope of a uniform reversal's energy against its polarisation, in stress-free cells, against alloy films' coercive fields: 4.0 times as large on 9 values (mark 50%). This missed our marks. In clamped AlScN it's 6 times. Films switch by nuclei and moving walls. That slope's relative changes, against those of coercive fields: the changes are 39% off; 12 of 14 go the right way. This met our marks."], "members": [{"member": "in quasi-random arrangement 1", "r²SCAN+rVV10": 74.6, "r²SCAN": 71.0, "PBEsol": 73.4, "LDA": 76.5, "HSE06": 71.4}, {"member": "in quasi-random arrangement 2", "r²SCAN+rVV10": 71.4, "r²SCAN": 67.5, "PBEsol": 70.4, "LDA": 73.8, "HSE06": 67.3}, {"member": "in quasi-random arrangement 3", "r²SCAN+rVV10": 71.3, "r²SCAN": 67.6, "PBEsol": 69.9, "LDA": 73.0, "HSE06": 66.9}, {"member": "in quasi-random arrangement 4", "r²SCAN+rVV10": 67.3, "r²SCAN": 64.3, "PBEsol": 66.3, "LDA": 69.0, "HSE06": 64.1}, {"member": "filling adjacent basal planes in turn", "r²SCAN+rVV10": 82.8, "r²SCAN": 79.6, "PBEsol": 80.0, "LDA": 83.2, "HSE06": 79.2}, {"member": "confined to every second basal plane", "r²SCAN+rVV10": 82.4, "r²SCAN": 78.8, "PBEsol": 80.2, "LDA": 83.7, "HSE06": 78.6}, {"member": "filling whole columns along c", "r²SCAN+rVV10": 82.9, "r²SCAN": 78.5, "PBEsol": 82.1, "LDA": 85.8, "HSE06": 79.5}], "agreement": {"margin": 2.0, "all methods": {"on_each_member's_sign": {"agree": 7, "disagree": 0}, "on_each_pair's_order": {"agree": 17, "disagree": 0, "too_close_to_tell": 4}}, "r²SCAN against r²SCAN+rVV10": {"on_each_member's_sign": {"agree": 7, "disagree": 0}, "on_each_pair's_order": {"agree": 17, "disagree": 0, "too_close_to_tell": 4}, "mean_difference": -3.63, "mean_absolute_difference_as_percent_of_the_mean_size": 4.8, "mean_absolute_difference_in_changes_between_members_as_percent_of_their_mean_size": 7.1}, "PBEsol against r²SCAN+rVV10": {"on_each_member's_sign": {"agree": 7, "disagree": 0}, "on_each_pair's_order": {"agree": 17, "disagree": 0, "too_close_to_tell": 4}, "mean_difference": -1.49, "mean_absolute_difference_as_percent_of_the_mean_size": 2.0, "mean_absolute_difference_in_changes_between_members_as_percent_of_their_mean_size": 10.9}, "LDA against r²SCAN+rVV10": {"on_each_member's_sign": {"agree": 7, "disagree": 0}, "on_each_pair's_order": {"agree": 17, "disagree": 0, "too_close_to_tell": 4}, "mean_difference": 1.76, "mean_absolute_difference_as_percent_of_the_mean_size": 2.3, "mean_absolute_difference_in_changes_between_members_as_percent_of_their_mean_size": 12.3}, "HSE06 against r²SCAN+rVV10": {"on_each_member's_sign": {"agree": 7, "disagree": 0}, "on_each_pair's_order": {"agree": 17, "disagree": 0, "too_close_to_tell": 4}, "mean_difference": -3.67, "mean_absolute_difference_as_percent_of_the_mean_size": 4.8, "mean_absolute_difference_in_changes_between_members_as_percent_of_their_mean_size": 7.2}}}, {"quantity": "the polarisation that reverses by the layered hexagonal structure, in μC/cm²", "methods_and_checks": ["DFT, from structures that the learned potential PET-MAD proposed. Each semilocal functional has its own relaxations, and any other method is a single point on those of r²SCAN+rVV10. The nearest checks against measurements follow, for r²SCAN+rVV10. The polarisation, against the remanent one of AlScN, AlBN, AlYN, AlGdN, GaScN and ZnMgO films: 7% off on 15 values (mark 10%); the changes are 37% off; 6 of 6 go the right way. This met our marks."], "members": [{"member": "in quasi-random arrangement 1", "r²SCAN+rVV10": 126.9, "r²SCAN": 126.7, "PBEsol": 125.7, "LDA": 127.7}, {"member": "in quasi-random arrangement 2", "r²SCAN+rVV10": 127.7, "r²SCAN": 127.5, "PBEsol": 126.6, "LDA": 128.5}, {"member": "in quasi-random arrangement 3", "r²SCAN+rVV10": 128.0, "r²SCAN": 127.8, "PBEsol": 126.8, "LDA": 128.8}, {"member": "in quasi-random arrangement 4", "r²SCAN+rVV10": 127.6, "r²SCAN": 127.4, "PBEsol": 126.5, "LDA": 128.4}, {"member": "filling adjacent basal planes in turn", "r²SCAN+rVV10": 129.1, "r²SCAN": 128.9, "PBEsol": 127.9, "LDA": 129.9}, {"member": "confined to every second basal plane", "r²SCAN+rVV10": 127.5, "r²SCAN": 127.3, "PBEsol": 126.3, "LDA": 128.2}, {"member": "filling whole columns along c", "r²SCAN+rVV10": 127.7, "r²SCAN": 127.5, "PBEsol": 126.6, "LDA": 128.5}], "agreement": {"margin": 0.3, "all methods": {"on_each_member's_sign": {"agree": 7, "disagree": 0}, "on_each_pair's_order": {"agree": 12, "disagree": 0, "too_close_to_tell": 9}}, "r²SCAN against r²SCAN+rVV10": {"on_each_member's_sign": {"agree": 7, "disagree": 0}, "on_each_pair's_order": {"agree": 13, "disagree": 0, "too_close_to_tell": 8}, "mean_difference": -0.2, "mean_absolute_difference_as_percent_of_the_mean_size": 0.2, "mean_absolute_difference_in_changes_between_members_as_percent_of_their_mean_size": 0.0}, "PBEsol against r²SCAN+rVV10": {"on_each_member's_sign": {"agree": 7, "disagree": 0}, "on_each_pair's_order": {"agree": 12, "disagree": 0, "too_close_to_tell": 9}, "mean_difference": -1.16, "mean_absolute_difference_as_percent_of_the_mean_size": 0.9, "mean_absolute_difference_in_changes_between_members_as_percent_of_their_mean_size": 7.8}, "LDA against r²SCAN+rVV10": {"on_each_member's_sign": {"agree": 7, "disagree": 0}, "on_each_pair's_order": {"agree": 13, "disagree": 0, "too_close_to_tell": 8}, "mean_difference": 0.786, "mean_absolute_difference_as_percent_of_the_mean_size": 0.6, "mean_absolute_difference_in_changes_between_members_as_percent_of_their_mean_size": 3.9}}}]}